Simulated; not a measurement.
{"formula": "LaTaO4", "space_group": "P2/c", "property": "band gap under pressure", "method": {"name": "r²SCAN, from cells of slightly less and more volume with the shape and atoms relaxed, at 0 K", "program": "dft", "known_error": "In our tests of r²SCAN on nine mostly stiff crystals without moments, the gap's dE/d ln V was on average 1.0 eV from the measured one and its dE/dP 7 meV per GPa, though a soft crystal's error per GPa can be many times that."}, "notes": ["The slopes leave out spin–orbit coupling, which can change them.", "The remaining notes are on the crystal's structure and ground state.", "In a wide-gap oxide of Ti, V, Nb, Ta, Mo or W, the gap in r²SCAN is typically 0 to 15% below the measured edge of absorption, by our tests."], "caution": "Some of these results are doubtful; see the notes after them.", "structure": {"cell": {"a": 5.32, "b": 5.721, "c": 5.48, "beta": 96.62}, "sites": [["La", "2e", 0, 0.2339, 0.25], ["Ta", "2f", 0.5, 0.6817, 0.25], ["O", "4g", 0.2599, 0.102, 0.6156], ["O", "4g", 0.28, 0.4375, 0.9941]], "relaxed_in": "r²SCAN", "starting_structure": "a calculated one from the Alexandria database"}, "values": {"gap_slope_with_pressure_meV_per_GPa": 7.4, "gap_slope_with_log_volume_eV": -1.05, "least_direct_gap_slope_with_log_volume_eV": -0.99, "hydrostatic_bulk_modulus_GPa": 142}, "ground_state": {"method": "r²SCAN", "program": "dft", "energy_above_hull_meV_per_atom": 0, "band_gap_eV": 4.44, "band_gap_with_spin_orbit_eV": 4.42, "magnetic_order": "none"}, "notes_on_the_results": {"notes": ["With 2% less and more volume (steps of 0.02 in ln V), and the shape and atoms relaxed, the pressure changes by +3.00 and −2.68 GPa, which is a bulk modulus of 142 GPa. Each 1% of volume changes a by 0.22%, b by 0.56% and c by 0.22%, and the angles too.", "The r²SCAN gap changes by +25 meV when squeezed and by −17 meV when stretched, so dE/d ln V is −1.05 eV and dE/dP is 7.4 meV per GPa.", "The least direct gap changes by +22 meV when squeezed and by −18 meV when stretched, so its dE/d ln V is −0.99 eV and its dE/dP is 7.0 meV per GPa.", "A slope of under 1 eV in the volume is within the method's error, so even its sign is unsure."]}, "run_times": {"this_property": ["r²SCAN relaxation in a fixed cell, 7 runs (12 atoms, 224 k-points): from 8 s (1 step) to 22 s (6 steps) on 16 vCPUs (AMD EPYC), summing to 1.9 min.", "r²SCAN single point with band energies, 3 runs (12 atoms, 60 k-points): from 11 s (bands at 73 k-points) to 17 s (bands at 83 k-points) on 4 vCPUs (AMD EPYC), summing to 40 s.", "Together these used 34 vCPU-minutes."]}}